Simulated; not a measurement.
{"formula": "MnP4", "space_group": "Cc", "property": "Seebeck coefficient against doping and temperature", "of": {"carriers": "electrons"}, "method": {"name": "Boltzmann equation at a constant relaxation time, on HSE06's bands with spin–orbit coupling, as our own script fitted them to its levels and r²SCAN's", "program": "The DFT code and BoltzTraP2 26.3.1", "known_error": "In our tests on 16 doped crystals with gaps under 1 eV in r²SCAN, it missed 66 measured coefficients by 20 μV/K in the median, and nine in ten by under 70. Our checks add no k-points between the lines that a note describes, so a value can occasionally be off by several times what they show, above all where many bands cross near an edge, as in a supercell."}, "notes": ["Each mass is that of one parabolic band with as many electrons and the same conductivity or Seebeck coefficient.", "The values without an axis are for grains of all orientations side by side. In so low a symmetry the axes are the conductivity's principal ones, which are found anew at each doping and temperature.", "While one sign of carrier conducts, the coefficient depends on how the relaxation time changes with energy, and not on its length. The second set of values has scattering in proportion to the density of states, which in doped crystals missed measurements by more, nearly always falling short, and sometimes had the wrong sign.", "The highest power factor is sought among the dopings of 10¹⁷ to 10²¹ per cm³ that give the coefficient the carriers' own sign, and leave the Fermi level within 0.5 eV of the gap.", "Doping only moves the Fermi level in the static crystal's bands, which is crude at 10²¹ per cm³. Phonon drag and polarons are left out, and whether the crystal can be so doped or so heated isn't calculated."], "structure": {"cell": {"a": 5.096, "b": 10.503, "c": 10.859, "beta": 93.82}, "sites": [["Mn", "4a", 0, 0.1, 0], ["Mn", "4a", 0.2184, 0.2278, 0.2217], ["P", "4a", 0.0186, 0.1156, 0.7875], ["P", "4a", 0.0303, 0.4183, 0.7624], ["P", "4a", 0.1873, 0.4498, 0.9573], ["P", "4a", 0.1951, 0.2467, 0.4405], ["P", "4a", 0.2885, 0.0555, 0.5215], ["P", "4a", 0.3033, 0.2533, 0.021], ["P", "4a", 0.4135, 0.1199, 0.7113], ["P", "4a", 0.425, 0.4276, 0.6966]], "relaxed_in": "r²SCAN", "starting_structure": "a calculated one from the Materials Project"}, "values": {"net_doping_per_cm3": [1e+18, 1e+19, 1e+20, 1e+21], "seebeck_coefficient_microvolt_per_K": {"300 K": [-675, -477, -281, -99], "600 K": [-739, -541, -342, -146], "900 K": [-772, -574, -376, -178]}, "seebeck_coefficient_with_scattering_by_density_of_states_microvolt_per_K": {"300 K": [-615, -418, -226, -63], "600 K": [-701, -502, -305, -118], "900 K": [-746, -549, -351, -159]}, "seebeck_coefficient_by_axis_microvolt_per_K": {"best conducting": {"300 K": [-668, -470, -275, -99], "600 K": [-737, -539, -341, -146], "900 K": [-771, -573, -374, -177]}, "second": {"300 K": [-674, -476, -280, -92], "600 K": [-732, -533, -335, -136], "900 K": [-763, -565, -367, -168]}, "third": {"300 K": [-700, -502, -305, -113], "600 K": [-756, -558, -359, -161], "900 K": [-789, -592, -393, -196]}}, "conductivity_over_relaxation_time_1e18_per_ohm_m_s": {"300 K": [0.015, 0.15, 1.5, 13], "600 K": [0.011, 0.11, 1.1, 9.5], "900 K": [0.0086, 0.086, 0.85, 7.5]}, "conductivity_over_relaxation_time_by_axis_1e18_per_ohm_m_s": {"best conducting": {"300 K": [0.022, 0.22, 2.2, 18], "600 K": [0.016, 0.16, 1.6, 14], "900 K": [0.012, 0.12, 1.2, 11]}, "second": {"300 K": [0.015, 0.15, 1.5, 13], "600 K": [0.011, 0.11, 1.1, 9.1], "900 K": [0.0082, 0.082, 0.8, 7.0]}, "third": {"300 K": [0.0073, 0.073, 0.74, 7.4], "600 K": [0.0064, 0.064, 0.64, 5.9], "900 K": [0.0053, 0.053, 0.53, 4.9]}}, "undoped_seebeck_coefficient_microvolt_per_K": {"900 K": 144}, "undoped_seebeck_coefficient_with_scattering_by_density_of_states_microvolt_per_K": {"900 K": 550}, "undoped_seebeck_coefficient_by_axis_microvolt_per_K": {"best conducting": {"900 K": -78}, "second": {"900 K": 592}, "third": {"900 K": null}}, "undoped_conductivity_over_relaxation_time_1e18_per_ohm_m_s": {"900 K": 0.00027}, "undoped_conductivity_over_relaxation_time_by_axis_1e18_per_ohm_m_s": {"best conducting": {"900 K": 0.00031}, "second": {"900 K": 0.00031}, "third": {"900 K": 0.00019}}, "undoped_carriers_of_each_sign_per_cm3": {"900 K": 1.3e+16}, "fermi_level_above_the_conduction_band_bottom_eV": {"300 K": [-0.14, -0.08, -0.01, 0.07], "600 K": [-0.34, -0.22, -0.1, 0.04], "900 K": [-0.55, -0.38, -0.2, 0.0]}, "conductivity_mass_in_electron_masses": {"300 K": [1.9, 1.9, 1.9, 2.2], "600 K": [2.5, 2.5, 2.6, 3.0], "900 K": [3.3, 3.3, 3.3, 3.7]}, "seebeck_mass_in_electron_masses": {"300 K": [4.1, 4.1, 4.1, 3.6], "600 K": [3.4, 3.3, 3.3, 2.9], "900 K": [2.9, 2.9, 2.9, 2.6]}, "highest_power_factor_over_relaxation_time_1e10_W_per_m_K2_s": {"300 K": 16, "600 K": 22, "900 K": 24}, "doping_at_that_power_factor_per_cm3": {"300 K": 4e+20, "600 K": 6e+20, "900 K": 9e+20}, "seebeck_coefficient_at_that_power_factor_microvolt_per_K": {"300 K": -166, "600 K": -188, "900 K": -191}, "gap_of_these_bands_eV": 1.7}, "ground_state": {"method": "r²SCAN", "program": "dft", "energy_above_hull_meV_per_atom": 0, "magnetic_order": "none"}, "notes_on_the_results": {"notes": ["The bands are r²SCAN's, corrected by a fit to HSE06's own levels at 51 k-points. Near the edges the fit misses a point that is left out of it by about 12 meV, on average.", "The bands have a gap of 1.70 eV, against a gap of 0.75 eV in r²SCAN with spin–orbit coupling.", "Within 0.3 eV of their bottom, the conduction bands have minima at a point near k = (0.36, 1, 0.42) (2 valleys), at Γ (one valley, 0.03 eV higher), at a point near k = (0.37, 0.99, 0) (2 valleys, 0.19 eV higher), at Γ (one valley, 0.21 eV higher) and further off at other points. Here k is in the reciprocal axes of the conventional cell. Valleys with a barrier of under 15 meV between them count as one. Where two bands cross, the interpolation can make the crossing look like a valley.", "The sums count the calculated bands' states within 1.2 eV of the band edges, with BoltzTraP2's limit on the Fermi function's argument (fd._FD_XMAX) set to 60. For the second set, our script finds the mean squared velocity at each energy in bins of 0.005 meV, on up to eight randomly shifted k-meshes.", "BoltzTraP2 interpolated the bands from 508 k-points that symmetry leaves distinct, and misses further points near the edges by about 1 meV. The crystal's lattice planes lie up to 10.8 Å apart, so each k-point near a band edge was put on a line of 12 across the zone, at right angles to those planes. As a check, the sums were repeated with lines of half as many, and with a Fourier series that is smoother from one line to the next, each time with other random shifts. That changes the given tables of Seebeck coefficients and conductivities by 3% or less, with a coefficient's size taken as at least 86 μV/K and at most 500. Any that it changes by over 5%, or doesn't give, is null, as is an axis's coefficient wherever its conductivity is. So is any mass or power factor that rests on one, or itself changes by over 10%, or whose best doping isn't settled.", "The undoped values hang on the gap, and the coefficient above all on the assumption that electrons and holes have the same relaxation time. At 900 K they hold only for a perfect crystal, since a real one's defects can outnumber so few carriers. At 300 and 600 K so few carriers cross the gap that they aren't given.", "The remaining notes are on the crystal's structure and ground state.", "At its size, the gap in r²SCAN is typically 20 to 40% too narrow, by our tests, and can be under half the real one."]}, "run_times": {"this_property": ["r²SCAN+SOC single point with band energies, 7 runs (20 atoms, 75 k-points): from 27 s (bands at 9 k-points) to 77 s (bands at 68 k-points) on 16 vCPUs (AMD EPYC), summing to 5.8 min.", "Gaussian-process model of a hybrid's correction to the bands, 4 runs: 2 to 4 s each on 4 vCPUs (AMD EPYC), summing to 11 s.", "HSE06+SOC single point with band energies, 4 runs (20 atoms, 20 k-points, light settings): from 85 s (bands at 9 k-points) to 2.3 min (bands at 12 k-points) on 32 vCPUs (AMD EPYC), summing to 7.5 min.", "r²SCAN+SOC single point with band energies, 4 runs (20 atoms, 75 k-points): from 2.9 min (bands at 83 k-points) to 4.5 min (bands at 82 k-points) on 16 vCPUs (Intel Xeon), summing to 14 min.", "BoltzTraP2, band interpolation and Boltzmann transport, 3 runs (20 atoms, 36 bands): from 28 s (286 irreducible k-points) to 41 s (508 irreducible k-points) on 4 vCPUs (AMD EPYC), summing to 1.7 min.", "BoltzTraP2, band interpolation and search for valleys (20 atoms, 36 bands, 183 irreducible k-points): 4 s on 4 vCPUs (AMD EPYC).", "Together these used 9.4 vCPU-hours."]}}